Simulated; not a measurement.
{"material": "amorphous La₀.₇Ga₀.₃O₁.₅ on GaN", "family": "amorphous insulators on GaN and silicon carbide", "design": {"channel": "GaN", "host": "La", "guest": "Ga", "share": 0.3, "nitrogen": 0}, "what": "one cell of amorphous La₀.₇Ga₀.₃O₁.₅", "formula": "Ga12La28O60", "method": "Quenched from the melt with the learned potential PET-MAD, which also gave the vibrations, and relaxed with its cell in r²SCAN (our DFT code). The gap with vibrations is from one snapshot, so its difference from the gap at rest is noisy. A gap is at Γ. It passes over one filled level for every 20 anions, and up to as many empty ones that are spread over fewer than ten atoms. The optical permittivity is from r²SCAN in VASP.", "check_against_measurements": {"summary": "Barriers for holes were compared with 18 photoemission values from three groups, mostly of simple oxides on GaN. A change of insulator within one group's values was 0.63 eV off, against 1.03 eV for predicting no change, but among the metal oxides alone it was hardly better than predicting no change. Barriers for electrons failed the same check (1.6 eV off, no better than no change), and oxynitrides, the interface's own dipole and the other properties are unchecked.", "properties": {"barrier for holes": {"bar": "missed, with an error in a change of 0.63 eV, where 0.5 was allowed and predicting no change gives 1.03", "least_change_taken_as_resolved": "0.65 eV"}}, "failed": {"barrier for electrons": "an error in a change of 1.63 eV, against a bar of 0.50 and 1.60 for predicting no change"}}, "known_limit": "Against 12 measured cases on GaN and SiC, ten of this method's conduction edges were within about 0.8 eV, as often high as low. MgO's was about 3 eV too low, and that of an oxide of Al and Ti 1.5 eV too high. So a change in the barrier for electrons between insulators was no better than predicting none.", "caveats": ["By our own rule, a cell is partly crystallised if its cations' strongest Bragg peak is over half a perfect crystal's. Glassy ones have 0.15 to 0.4 of it, and some lie between.", "The hybrid's gaps of these glasses can miss those of real films by about 2 eV either way. Silica's is 9.9 eV against a measured 8.9 (Afanas'ev and Stesmans, 2000), and MgO's barriers on GaN are 2.3 eV for holes and 0.1 for electrons, against a measured 1.2 and 2.8 (Supardan and colleagues, 2019)."], "quench_ps": 14.4, "partly_crystallised": false, "density_g_cm3": 5.692, "optical_permittivity_zz": 3.894, "gap_ev": {"r2scan": 3.852, "hse06": 4.856, "dielectric_dependent_pbe0": 5.651, "dielectric_dependent_pbe0_with_vibrations": 5.519}, "cations": {"Ga": {"anions_around": 4.0, "median_bond_angstrom": 1.855}, "La": {"anions_around": 6.321, "median_bond_angstrom": 2.47}}, "largest_force_left_ev_angstrom": 0.014, "structure_from_learned_potential": {"lattice_angstrom": [[11.795, 0.0, 0.0], [0.0, 11.795, 0.0], [0.0, 0.0, 11.795]], "sites_fractional": [["O", 0.6124, 0.5412, 0.2712], ["Ga", 0.0973, 0.6162, 0.2546], ["La", 0.4856, 0.0265, 0.1281], ["O", 0.3667, 0.1599, 0.0339], ["Ga", 0.4815, 0.9547, 0.3826], ["O", 0.4142, 0.7316, 0.6107], ["La", 0.3633, 0.1546, 0.8095], ["Ga", 0.9917, 0.1004, 0.4134], ["O", 0.1098, 0.7761, 0.9269], ["La", 0.4762, 0.4384, 0.3943], ["La", 0.9314, 0.695, 0.9862], ["O", 0.0244, 0.0259, 0.551], ["O", 0.8496, 0.1097, 0.8559], ["O", 0.3752, 0.4462, 0.2101], ["O", 0.8251, 0.3945, 0.3781], ["La", 0.7857, 0.5919, 0.375], ["O", 0.5691, 0.1555, 0.824], ["O", 0.6416, 0.6214, 0.5213], ["La", 0.1805, 0.8827, 0.1863], ["O", 0.1705, 0.3062, 0.1367], ["O", 0.6053, 0.8599, 0.6677], ["La", 0.7351, 0.7004, 0.6891], ["O", 0.5623, 0.8244, 0.4076], ["O", 0.6488, 0.66, 0.8706], ["O", 0.0883, 0.5301, 0.9723], ["O", 0.3854, 0.922, 0.7799], ["O", 0.897, 0.5727, 0.5479], ["O", 0.5925, 0.9301, 0.9718], ["O", 0.5954, 0.034, 0.3126], ["La", 0.2311, 0.319, 0.5541], ["La", 0.206, 0.8218, 0.7588], ["La", 0.7538, 0.4632, 0.8409], ["O", 0.2122, 0.8608, 0.5481], ["O", 0.8266, 0.2745, 0.1512], ["O", 0.4088, 0.638, 0.3905], ["O", 0.9523, 0.5866, 0.2139], ["La", 0.3943, 0.6585, 0.1945], ["O", 0.095, 0.6967, 0.6428], ["La", 0.9938, 0.9946, 0.9536], ["La", 0.4174, 0.4903, 0.7441], ["O", 0.5959, 0.447, 0.7205], ["O", 0.1658, 0.1924, 0.9014], ["O", 0.3097, 0.2971, 0.3806], ["La", 0.9988, 0.8276, 0.5145], ["Ga", 0.2103, 0.177, 0.0514], ["O", 0.4007, 0.291, 0.6714], ["La", 0.6969, 0.9981, 0.7843], ["La", 0.6642, 0.5801, 0.0867], ["Ga", 0.4524, 0.8843, 0.6436], ["O", 0.1608, 0.4922, 0.3292], ["La", 0.242, 0.652, 0.4993], ["La", 0.1239, 0.3759, 0.8527], ["O", 0.5794, 0.2052, 0.1365], ["La", 0.7248, 0.2079, 0.0056], ["O", 0.8419, 0.7992, 0.3913], ["O", 0.7908, 0.0202, 0.0842], ["La", 0.9273, 0.3617, 0.5319], ["La", 0.7169, 0.9442, 0.4923], ["O", 0.1284, 0.7356, 0.3498], ["O", 0.8028, 0.3225, 0.6929], ["O", 0.3045, 0.6573, 0.8627], ["O", 0.1997, 0.6661, 0.1344], ["La", 0.8689, 0.9144, 0.2376], ["Ga", 0.7346, 0.886, 0.0186], ["O", 0.3513, 0.967, 0.2968], ["O", 0.6323, 0.3937, 0.9853], ["Ga", 0.515, 0.7014, 0.4883], ["O", 0.997, 0.8561, 0.1108], ["La", 0.4778, 0.7659, 0.9173], ["Ga", 0.0848, 0.09, 0.6809], ["La", 0.6035, 0.2594, 0.6407], ["Ga", 0.9964, 0.5812, 0.6718], ["Ga", 0.1922, 0.6473, 0.9732], ["La", 0.9598, 0.4059, 0.1185], ["O", 0.1438, 0.0428, 0.0872], ["O", 0.4746, 0.5947, 0.0357], ["O", 0.2327, 0.128, 0.6409], ["O", 0.8362, 0.5242, 0.0202], ["Ga", 0.8962, 0.2383, 0.7865], ["O", 0.8346, 0.8536, 0.6263], ["O", 0.4364, 0.9929, 0.53], ["La", 0.2393, 0.0246, 0.4654], ["O", 0.5937, 0.2984, 0.4453], ["O", 0.0614, 0.2353, 0.4418], ["O", 0.9224, 0.3331, 0.9105], ["O", 0.8344, 0.8631, 0.8993], ["Ga", 0.2419, 0.3738, 0.2615], ["O", 0.7043, 0.0898, 0.6151], ["O", 0.339, 0.4869, 0.5588], ["O", 0.7564, 0.7669, 0.1164], ["O", 0.0875, 0.4523, 0.6578], ["La", 0.7089, 0.2239, 0.3064], ["O", 0.0257, 0.232, 0.7019], ["O", 0.3333, 0.3732, 0.8834], ["La", 0.4491, 0.3562, 0.0466], ["O", 0.3912, 0.8319, 0.0878], ["O", 0.8422, 0.0805, 0.3755], ["O", 0.0829, 0.9743, 0.7815], ["O", 0.0648, 0.9813, 0.3344], ["O", 0.8978, 0.607, 0.7896]]}, "structure_after_r2scan": {"lattice_angstrom": [[11.763, -0.015, -0.043], [-0.015, 11.647, -0.204], [-0.043, -0.204, 12.111]], "sites_fractional": [["O", 0.6353, 0.5092, 0.2786], ["Ga", 0.0976, 0.6204, 0.2521], ["La", 0.4805, 0.0315, 0.1347], ["O", 0.3637, 0.1615, 0.0306], ["Ga", 0.4837, 0.9631, 0.3849], ["O", 0.4161, 0.7362, 0.5969], ["La", 0.3619, 0.1543, 0.8051], ["Ga", 0.9908, 0.0972, 0.4164], ["O", 0.1095, 0.7818, 0.9205], ["La", 0.4823, 0.4379, 0.3918], ["La", 0.9257, 0.7028, 0.9718], ["O", 0.0165, 0.0199, 0.5498], ["O", 0.8429, 0.1067, 0.865], ["O", 0.3827, 0.4442, 0.2051], ["O", 0.825, 0.3761, 0.4013], ["La", 0.7988, 0.5732, 0.3826], ["O", 0.56, 0.1543, 0.8125], ["O", 0.6408, 0.6177, 0.5113], ["La", 0.1795, 0.8883, 0.1858], ["O", 0.17, 0.3124, 0.1365], ["O", 0.6084, 0.861, 0.6572], ["La", 0.7298, 0.6919, 0.6792], ["O", 0.5678, 0.833, 0.4078], ["O", 0.6403, 0.6641, 0.854], ["O", 0.0866, 0.5319, 0.9615], ["O", 0.3892, 0.9243, 0.7734], ["O", 0.9003, 0.5658, 0.5526], ["O", 0.5905, 0.94, 0.9784], ["O", 0.5908, 0.0418, 0.3096], ["La", 0.2364, 0.318, 0.5476], ["La", 0.2102, 0.8203, 0.7561], ["La", 0.7434, 0.4687, 0.8449], ["O", 0.2107, 0.8591, 0.5527], ["O", 0.8259, 0.2936, 0.1546], ["O", 0.4168, 0.6408, 0.3804], ["O", 0.9522, 0.5749, 0.2263], ["La", 0.3818, 0.6592, 0.192], ["O", 0.1024, 0.6876, 0.6405], ["La", 0.0001, 0.9962, 0.9506], ["La", 0.4136, 0.4893, 0.7407], ["O", 0.5926, 0.4503, 0.715], ["O", 0.152, 0.1879, 0.9079], ["O", 0.3099, 0.3001, 0.374], ["La", 0.9992, 0.8177, 0.5162], ["Ga", 0.2083, 0.1804, 0.0502], ["O", 0.3984, 0.2913, 0.6684], ["La", 0.6879, 0.9977, 0.786], ["La", 0.6726, 0.5751, 0.1078], ["Ga", 0.4548, 0.8881, 0.6387], ["O", 0.1799, 0.5071, 0.3221], ["La", 0.2488, 0.6546, 0.4901], ["La", 0.1233, 0.3699, 0.848], ["O", 0.5772, 0.2106, 0.1353], ["La", 0.7294, 0.21, 0.0153], ["O", 0.8485, 0.7956, 0.3891], ["O", 0.7931, 0.0269, 0.0956], ["La", 0.9228, 0.3469, 0.5519], ["La", 0.7257, 0.9431, 0.4965], ["O", 0.1331, 0.7429, 0.3445], ["O", 0.795, 0.3198, 0.7074], ["O", 0.3074, 0.6593, 0.8677], ["O", 0.1907, 0.6683, 0.127], ["La", 0.8697, 0.9093, 0.2376], ["Ga", 0.7338, 0.8963, 0.0223], ["O", 0.3493, 0.9675, 0.304], ["O", 0.6328, 0.3953, 0.9855], ["Ga", 0.5202, 0.7074, 0.4802], ["O", 0.9955, 0.8573, 0.1062], ["La", 0.4818, 0.7646, 0.9275], ["Ga", 0.0799, 0.0845, 0.6785], ["La", 0.6008, 0.2566, 0.6372], ["Ga", 0.0001, 0.5774, 0.6739], ["Ga", 0.1882, 0.6525, 0.9681], ["La", 0.9671, 0.4101, 0.104], ["O", 0.1425, 0.0466, 0.0889], ["O", 0.4882, 0.6044, 0.0485], ["O", 0.2263, 0.1292, 0.6425], ["O", 0.8358, 0.5363, 0.0169], ["Ga", 0.8873, 0.2339, 0.796], ["O", 0.8365, 0.8416, 0.6226], ["O", 0.4371, 0.9981, 0.5307], ["La", 0.237, 0.0195, 0.4681], ["O", 0.5891, 0.2918, 0.4475], ["O", 0.0635, 0.2308, 0.4568], ["O", 0.9168, 0.3323, 0.917], ["O", 0.8285, 0.8689, 0.9024], ["Ga", 0.2481, 0.3773, 0.2579], ["O", 0.7111, 0.0883, 0.623], ["O", 0.3405, 0.491, 0.5554], ["O", 0.7497, 0.7716, 0.1109], ["O", 0.0867, 0.4421, 0.6619], ["La", 0.7104, 0.2275, 0.3075], ["O", 0.0135, 0.2229, 0.7103], ["O", 0.3307, 0.3694, 0.8785], ["La", 0.4503, 0.3547, 0.0425], ["O", 0.3865, 0.8359, 0.0936], ["O", 0.8414, 0.0803, 0.3763], ["O", 0.0835, 0.9713, 0.7777], ["O", 0.0679, 0.9846, 0.3336], ["O", 0.8959, 0.605, 0.7843]]}, "run_times": ["r²SCAN and HSE06 on the channel's crystal in our DFT code (4 atoms): 11 s on 16 vCPUs (Intel Xeon).", "melt, quench and vibrations of the glass with PET-MAD, 6 runs (100 atoms): 1,603 to 2,159 s each on 4 vCPUs (AMD EPYC).", "r²SCAN relaxation of the glass in our DFT code, 6 runs (100 atoms): 119 to 457 s each on 16 vCPUs (AMD EPYC, Intel Xeon).", "levels of the glass in our DFT code, once with HSE06 and twice with dielectric-dependent PBE0, 6 runs (100 atoms): 349 to 1,596 s each on 16 vCPUs (AMD EPYC, Intel Xeon).", "melt and quench of the insulator on the channel with PET-MAD, 10 runs (277 atoms): 1,409 to 2,857 s each on 16 vCPUs (AMD EPYC).", "r²SCAN relaxation of the stack in our DFT code, 10 runs (367 atoms): 384 to 1,024 s each on 16 vCPUs (AMD EPYC, Intel Xeon)."]}